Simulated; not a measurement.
{"formula": "Cu5P", "space_group": "Cmmm", "property": "relaxed structure and formation energy", "method": {"name": "r²SCAN", "program": "dft", "known_error": "On alloys and other crystals with few anions or none in our tests, it missed measured formation enthalpies by 0.05 eV per atom and volumes by 1.5% on average. Its competing phases and elements may have used any of our builds. Put on one zero, their energies agreed within 0.13 meV per atom in nine of ten, but about one magnetic run in fifty ended in another state."}, "notes": ["A learned potential took the relaxation's first steps, and DFT finished it. No distortion of lower symmetry was looked for, except any that an order of spins or orbitals brings, so the crystal may be unstable against one.", "The hull is built from a list of measured and predicted phases of these elements, in the same method. Most of those were relaxed by a learned potential and then loosely by DFT, which in a few left the potential's cell as it was.", "In our tests the cohesive energies of 22 transition metals missed by 0.4 eV per atom on average, and a compound carries its elements' errors in proportion.", "The states at the Fermi level are averaged over about 0.1 eV.", "A label such as Cu1 counts that element's sites, in the structure's order.", "The formation energy is relative to fcc Cu and black P (measured enthalpies usually start from red P or else from white P, which lies higher).", "Our list of phases has no other structure of this formula, so none was compared."], "structure": {"cell": {"a": 3.581, "b": 10.832, "c": 3.604}, "sites": [["Cu", "2a", 0, 0, 0], ["Cu", "4i", 0, 0.3318, 0], ["Cu", "4j", 0, 0.1637, 0.5], ["P", "2c", 0.5, 0, 0.5]], "relaxed_in": "r²SCAN", "before_relaxation": {"source": "a calculated one from the Alexandria database", "space_group": "Cmmm", "cell": {"a": 3.636, "b": 10.859, "c": 3.661}, "sites": [["Cu", "2a", 0, 0, 0], ["Cu", "4i", 0, 0.3324, 0], ["Cu", "4j", 0, 0.1634, 0.5], ["P", "2c", 0.5, 0, 0.5]]}}, "values": {"formation_energy_eV_per_atom": 0.003, "energy_above_hull_meV_per_atom": 64, "cohesive_energy_eV_per_atom": 3.81, "band_gap_eV": 0.0, "states_at_fermi_level_per_eV_per_atom": 0.31, "unenhanced_sommerfeld_coefficient_mJ_per_K2_per_mol_of_atoms": 0.72, "density_g_per_cm3": 8.29, "volume_Å3_per_atom": 11.65, "magnetic_order": "none", "dimensions_of_bonding": 3, "is_polar": false, "nearest_neighbours_Å": {"Cu–Cu": 2.52, "Cu–P": 2.52}, "neighbours": {"Cu1": "8 Cu (4 at 2.53 and 4 at 2.55 Å) and 4 P at 2.54 Å", "Cu2": "10 Cu at 2.52 to 2.56 Å and 2 P at 2.56 Å", "Cu3": "2 P at 2.52 Å and 10 Cu at 2.53 to 2.59 Å", "P": "12 Cu (4 at 2.52, 4 at 2.54 and 4 at 2.56 Å) [PCu₁₂ cuboctahedron]"}, "lowest_mixture_of_other_formulas": [{"formula": "Cu2P", "space_group": "Fm-3m", "share_of_atoms": 0.5, "formation_energy_eV_per_atom": -0.123, "structure_is_from": "Alexandria"}, {"formula": "Cu", "share_of_atoms": 0.5}], "energy_above_that_mixture_meV_per_atom": 64}, "notes_on_the_results": {"notes": ["Through its 4 P, Cu1 shares edges with 12 Cu, and corners with 20 Cu (Cu–P–Cu 120 to 180°). Through their 2 P, Cu2 and Cu3 each share edges with 3 Cu, and corners with 16 Cu (Cu–P–Cu 60 to 180°).", "The relaxed crystal is itself among the listed phases, one from Alexandria.", "No lower state came from starting with parallel or opposed spins."]}, "run_times": {"relaxation_and_ground_state": ["The learned potential PET-MAD, first guess at the structure, which DFT may not use (6 atoms): 12 s on 4 vCPUs (AMD EPYC).", "r²SCAN single point, 11 runs: from 6 s (6 atoms, 480 k-points, light settings) to 28 s (12 atoms, 240 k-points, spin-polarised, light settings) on 4 vCPUs (AMD EPYC), summing to 2.2 min.", "r²SCAN single point, 2 runs (12 atoms, spin-polarised, light settings): 10 s (240 k-points) and 13 s (270 k-points) on 16 vCPUs (AMD EPYC).", "r²SCAN relaxation (6 atoms, 540 k-points, 6 steps): 16 s on 4 vCPUs (AMD EPYC).", "r²SCAN relaxation (6 atoms, 1,344 k-points, 6 steps): 12 s on 16 vCPUs (AMD EPYC).", "r²SCAN single point with band energies (6 atoms, 648 k-points, bands at 485 k-points): 7 s on 16 vCPUs (AMD EPYC).", "Together these used 22 vCPU-minutes."]}}